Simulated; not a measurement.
{"property": "core-level binding energies and their shifts (XPS)", "surface": "fluorinated monoclinic HfO₂(-111), with 18.3 F per nm²", "species": "CF3COOH (trifluoroacetic acid), adsorbed whole. 1 of its O is bonded to 1 Hf of the surface. It donates 1 hydrogen bond. Within the slab 1 Hf–F bond opened.", "structure_from": "r²SCAN+rVV10 in our DFT code relaxed it, after a search with a learned potential. It's the lowest structure found in which the adsorbate stays whole, and its reactions, which may lead lower, weren't searched for. In that functional it lies at -1.24 eV from the clean slab and the free adsorbate.", "series": ["Core levels after adsorption of the carboxylic acids, RCOOH, on fluorinated monoclinic HfO₂(-111), with 18.3 F per nm², changing the group R", "Core levels after adsorption of CF3COOH on monoclinic HfO₂(-111), changing how the surface is ended"], "slab": "The slab was cut from the bulk crystal, with 3 trilayers, of which the lowest is held. Some of the top layer's O were each exchanged for two F, at places that were sought with the learned potential PET-MAD and ranked in r²SCAN+rVV10. That layer is an oxyfluoride, with about a quarter of the F below the surface. Its back has the same ending, which is held too. Here its cell has 51 F, 36 Hf, 50 O, 2 C and H in all, on 1.31 nm², which makes 0.76 of the added species per nm². The clean face is metastable, as a rearranged form of a slab of 132 atoms lies about 2.0 eV lower in r²SCAN+rVV10.", "definition": "A binding energy is the energy that takes one electron out of that atom's core shell, with the other electrons relaxed and the nuclei held, as in the main line of an X-ray photoelectron spectrum (XPS). It counts from the clean face's vacuum level, with the substrate's own lines held where they are on the clean face, as spectra are aligned in practice. A measured spectrum counts from the sample's Fermi level, and so lies several eV lower, so it's the distances between the lines here, the substrate's included, that compare with one. A shift is this line less the other, so that a positive one is a higher binding energy. Its initial-state part is the change in the depth of the shell's Kohn–Sham level without a hole, and its final-state part is the rest, which is negative where the hole is better screened. Satellites, multiplets and vibrations are left out.", "method": "Plane-wave PAW DFT in VASP 6.6.1, in r²SCAN, HSE06 and PBEsol, all on that one structure, with a cutoff of 450 eV, real-space projectors, Gaussian smearing of 0.05 eV, the Γ point, and the Coulomb kernel cut off across the vacuum. The PAW files are F, Hf_sv_GW, O, C and H. Each energy is the difference of two self-consistent total energies, with and without the hole (ΔSCF). The hole is spherical and has no spin, and the rest of the core is frozen. The runs have no spin. The electron leaves the slab. Our own classical correction turns the thin slab, with a hole in every cell, into a thick solid with one hole. It treats the hole as a charge in a layered dielectric (after Komsa and Pasquarello, Phys. Rev. Lett. 110, 095505, 2013), whose permittivity is the slab's own answer to a field in r²SCAN. With a hole the bands' fillings are held, with few or no empty bands, so VASP's warnings of too few bands and of their order are expected. The energy is minimised until a step gains under 3 meV, or for at most 16 steps (twice, if those still gain over 30), in PBEsol from the ground state's orbitals, and then in each other functional from the last one's. That aims at the state which grows out of the ground state, though where the hole pulls an empty level down, electrons can drift into it. Charges are Bader's, from critic2, and count the hole's own. They're only a rough guide to a shift, since a hole makes its atom's basin swell, and the border between two atoms of one element moves easily. So a species' gain of Bader electrons overstates what the hole draws from the slab, most of all where its atom is bonded to the surface. A bond here is a distance within about 0.4 Å of the sum of two covalent radii.", "scale": "The calculation gives only differences, so each functional is made to match one measured line of each element, which no shift depends on: O 1s at 539.9 eV in H2O gas (as given by Ozaki et al., 2016); F 1s at 694.31 eV in HF gas (as given by Beach, 1985); C 1s at 290.84 eV in CH4 gas (as given by Wang and Chong, 2025); Hf 4f7/2 at 14.2 eV from the Fermi level in hafnium (as given by the X-Ray Data Booklet), with HSE06 made to match r²SCAN on HfCl4 gas instead. ", "known_errors": "Our lab check was on OH, water and small molecules on oxides, half of them on TiO₂. r²SCAN missed 14 measured shifts between two lines of one element in one sample by 0.30 eV on average, or 11% of their mean size (HSE06 by 0.31 eV and PBEsol by 0.29 eV), and by 1.1 at most, and had the right sign in 14 of the 14 of 0.2 eV or more. It missed 4 distances between lines of unlike elements by 0.34 eV on average, or 0.16% (HSE06 by 0.26 eV and PBEsol by 0.53 eV), and by 0.5 at most. That met our own marks. It had no case like this one, with such a species on this sort of substrate, so these values' errors may be larger. A transition metal's own line in a compound is less sure: r²SCAN missed 6 measured shifts of Ti, Cr, Fe and Co between gases by 0.45 eV on average, or 18% (HSE06 by 0.30 eV). The scale of Hf is set in a metallic crystal, and carries over to other materials less well. On such scales r²SCAN's binding energies of gases were off from measurements by -0.1 to +0.1 eV for Sn, -1.2 to -0.3 eV for Ti, -1.1 to -0.3 eV for Cr, +0.3 to +0.4 eV for Fe and +0.2 to +0.9 eV for Co (at most 0.3%), and no other element was tested. A distance between such a line and another element's has that error too, and shifts between like compounds should be surer. On the molecules by which we chose the PAW files, r²SCAN's shifts differed on average from those of all-electron PySCF, whose whole core relaxes, by 0.03 eV for O (2%; 8 molecules; 0.05 eV in the final-state part alone), 0.03 eV for F (3%; 8 molecules; 0.01 eV in the final-state part alone), 0.05 eV for C (1%; 10 molecules; 0.03 eV in the final-state part alone) and 0.04 eV for Hf (2%; 3 molecules; 0.25 eV in the final-state part alone). In tests on a few insulators and semiconductors, a line moved by 0.03 eV on average and 0.16 at most with the holes twice as far apart, at the same coverage (21 holes, in PBEsol); by 0.03 eV on average and 0.10 at most with a thicker slab (9 holes, in PBEsol); by 0.01 eV on average and 0.08 at most with a finer k-mesh (15 holes, in PBEsol); by 0.03 eV on average and 0.13 at most with a cutoff of 600 eV and exact projectors (9 holes, in r²SCAN). Between our thin slabs of one compound, the distance of the substrate's own lines from each other varies by up to about 0.4 eV (0.7 in SrTiO₃). No shift of a surface species from a free molecule was checked against measurements, and such a one also has the error of the face's vacuum level. The lines are for this coverage, and include the field of the species in the other cells. In three PBEsol tests outside metals, a quarter of the coverage moved a line by 0.14 to 0.37 eV, or 14 to 27% of the species' change to the vacuum level. A line also depends on its structure: bonds 0.02 Å shorter moved one molecule's Hf 4f by 0.22 eV.", "substrate": {"about": "Its own lines are of a hole on one atom near the clean slab's middle, which is only 5 Å under its outermost atoms, moved by their initial-state shifts to the mean of that element's atoms there.", "binding_energy_eV": {"Hf 4f7/2": {"r²SCAN": 23.8, "HSE06": 23.9, "PBEsol": 23.3}, "O 1s": {"r²SCAN": 537.84, "HSE06": 537.95, "PBEsol": 537.83}}, "standard_deviation_of_those_atoms'_levels_in_r²SCAN_eV": {"Hf": 0.08, "O": 0.21}, "electronic_permittivity_in_the_slab's_middle_in_r²SCAN": 4.4, "change_of_the_vacuum_level_from_the_clean_face's_in_r²SCAN_eV": -0.25}, "lines": [{"line": "O 1s", "atom": "O1", "which_is": "O in CF3COOH, bonded to C, and to Hf of the surface", "atoms_like_it_with_itself": 1, "bond_lengths_ang": {"C": [1.23], "surface Hf": [2.24]}, "height_over_the_clean_face's_outermost_heavy_atom_ang": 0.0, "binding_energy_eV": {"r²SCAN": 539.89, "HSE06": 539.94, "PBEsol": 539.81}, "shifts": [{"from": "the substrate's own line", "eV": {"r²SCAN": 2.06, "HSE06": 1.99, "PBEsol": 1.98}, "initial-state_part_in_r²SCAN_eV": 0.71, "final-state_part_in_r²SCAN_eV": 1.35}, {"from": "free CF3COOH's O bonded to C", "eV": {"r²SCAN": 0.43, "HSE06": 0.45, "PBEsol": 0.33}, "initial-state_part_in_r²SCAN_eV": 1.94, "final-state_part_in_r²SCAN_eV": -1.51}], "in_r²SCAN": {"bader_charge_without_and_with_the_hole_e": [-1.23, -0.71], "species'_gain_of_bader_electrons_with_the_hole": 0.14, "correction_for_the_hole's_images_already_included_eV": 2.7}}, {"line": "F 1s", "atom": "F2", "which_is": "F in CF3COOH, bonded to C", "atoms_like_it_with_itself": 3, "bond_lengths_ang": {"C": [1.34]}, "height_over_the_clean_face's_outermost_heavy_atom_ang": 3.3, "binding_energy_eV": {"r²SCAN": 694.49, "HSE06": 694.56, "PBEsol": 694.39}, "shifts": [{"from": "free CF3COOH's F bonded to C", "eV": {"r²SCAN": -0.08, "HSE06": -0.06, "PBEsol": -0.15}, "initial-state_part_in_r²SCAN_eV": 0.75, "final-state_part_in_r²SCAN_eV": -0.83}], "in_r²SCAN": {"bader_charge_without_and_with_the_hole_e": [-0.65, 0.08], "species'_gain_of_bader_electrons_with_the_hole": 0.07, "correction_for_the_hole's_images_already_included_eV": 3.09}}, {"line": "C 1s", "atom": "C3", "which_is": "C in CF3COOH, bonded to 2 O and C", "atoms_like_it_with_itself": 1, "bond_lengths_ang": {"O": [1.23, 1.28], "C": [1.55]}, "height_over_the_clean_face's_outermost_heavy_atom_ang": 1.1, "doubt": "Its energy was slow to settle, probably as electrons drifted into a level that the hole pulls down. So every functional's value may include some or all of that transfer, and a measured line may be split, or lie higher. ", "binding_energy_eV": {"r²SCAN": 296.72, "HSE06": 297.08, "PBEsol": 296.43}, "shifts": [{"from": "free CF3COOH's C bonded to 2 O and C", "eV": {"r²SCAN": 0.32, "HSE06": 0.43, "PBEsol": 0.19}, "initial-state_part_in_r²SCAN_eV": 1.84, "final-state_part_in_r²SCAN_eV": -1.52}], "in_r²SCAN": {"bader_charge_without_and_with_the_hole_e": [1.73, 0.63], "species'_gain_of_bader_electrons_with_the_hole": 0.16, "correction_for_the_hole's_images_already_included_eV": 2.77}}, {"line": "O 1s", "atom": "O4", "which_is": "O in CF3COOH, bonded to H and C", "atoms_like_it_with_itself": 1, "bond_lengths_ang": {"H": [1.01], "C": [1.28]}, "hydrogen_bonds": ["donated to F, 1.54 Å from the H"], "height_over_the_clean_face's_outermost_heavy_atom_ang": 1.5, "binding_energy_eV": {"r²SCAN": 541.04, "HSE06": 541.1, "PBEsol": 540.9}, "shifts": [{"from": "the substrate's own line", "eV": {"r²SCAN": 3.21, "HSE06": 3.16, "PBEsol": 3.07}, "initial-state_part_in_r²SCAN_eV": 1.5, "final-state_part_in_r²SCAN_eV": 1.71}, {"from": "free CF3COOH's O bonded to H and C", "eV": {"r²SCAN": -0.32, "HSE06": -0.28, "PBEsol": -0.42}, "initial-state_part_in_r²SCAN_eV": 1.16, "final-state_part_in_r²SCAN_eV": -1.48}], "in_r²SCAN": {"bader_charge_without_and_with_the_hole_e": [-1.2, -0.72], "species'_gain_of_bader_electrons_with_the_hole": 0.13, "correction_for_the_hole's_images_already_included_eV": 2.77}}, {"line": "C 1s", "atom": "C5", "which_is": "C in CF3COOH, bonded to 3 F and C", "atoms_like_it_with_itself": 1, "bond_lengths_ang": {"F": [1.32, 1.33, 1.34], "C": [1.55]}, "height_over_the_clean_face's_outermost_heavy_atom_ang": 2.1, "binding_energy_eV": {"r²SCAN": 299.05, "HSE06": 299.33, "PBEsol": 298.76}, "shifts": [{"from": "free CF3COOH's C bonded to 3 F and C", "eV": {"r²SCAN": -0.08, "HSE06": -0.05, "PBEsol": -0.16}, "initial-state_part_in_r²SCAN_eV": 0.9, "final-state_part_in_r²SCAN_eV": -0.98}], "in_r²SCAN": {"bader_charge_without_and_with_the_hole_e": [1.97, 0.95], "species'_gain_of_bader_electrons_with_the_hole": 0.09, "correction_for_the_hole's_images_already_included_eV": 2.95}}, {"line": "Hf 4f7/2", "atom": "Hf6", "which_is": "surface Hf bonded to 3 O and 4 F, and to O of the species", "atoms_like_it_with_itself": 1, "bond_lengths_ang": {"O": [1.96, 2.06, 2.29], "F": [2.05, 2.07, 2.12, 2.39], "species O": [2.24]}, "height_over_the_clean_face's_outermost_heavy_atom_ang": -2.1, "binding_energy_eV": {"r²SCAN": 24.88, "HSE06": 25.02, "PBEsol": 24.32}, "shifts": [{"from": "the substrate's own line", "eV": {"r²SCAN": 1.08, "HSE06": 1.13, "PBEsol": 1.02}, "initial-state_part_in_r²SCAN_eV": 0.83, "final-state_part_in_r²SCAN_eV": 0.25}], "in_r²SCAN": {"bader_charge_without_and_with_the_hole_e": [2.74, 2.92], "correction_for_the_hole's_images_already_included_eV": 2.32}}, {"line": "F 1s", "atom": "F7", "which_is": "surface F bonded to Hf", "atoms_like_it_with_itself": 1, "bond_lengths_ang": {"Hf": [1.91]}, "height_over_the_clean_face's_outermost_heavy_atom_ang": -0.5, "binding_energy_eV": {"r²SCAN": 691.15, "HSE06": 691.15, "PBEsol": 691.06}, "in_r²SCAN": {"bader_charge_without_and_with_the_hole_e": [-0.68, 0.04], "correction_for_the_hole's_images_already_included_eV": 2.42}}, {"line": "Hf 4f7/2", "atom": "Hf8", "which_is": "surface Hf bonded to 4 F and 4 O", "atoms_like_it_with_itself": 1, "bond_lengths_ang": {"F": [1.89, 2.07, 2.2, 2.24], "O": [2.09, 2.14, 2.26, 2.44]}, "height_over_the_clean_face's_outermost_heavy_atom_ang": -2.2, "binding_energy_eV": {"r²SCAN": 24.77, "HSE06": 24.89, "PBEsol": 24.21}, "shifts": [{"from": "the substrate's own line", "eV": {"r²SCAN": 0.97, "HSE06": 0.99, "PBEsol": 0.91}, "initial-state_part_in_r²SCAN_eV": 0.62, "final-state_part_in_r²SCAN_eV": 0.35}], "in_r²SCAN": {"bader_charge_without_and_with_the_hole_e": [2.73, 2.93], "correction_for_the_hole's_images_already_included_eV": 2.31}}], "agreement_of_the_functionals": {"shifts_whose_sign_they_agree_on": 7, "shifts_whose_sign_they_disagree_on": 0, "other_shifts_within_0.1_eV_of_zero_in_one_or_more": 2, "their_mean_span": "0.12 eV, or 13% of the shifts' mean size"}, "clean_face's_top_atoms'_binding_energies_in_r²SCAN_eV": ["F bonded to Hf, 0.0 Å deep: 690.96", "Hf bonded to 5 F and 3 O, 1.8 Å deep: 24.59", "O bonded to 3 Hf, 1.9 Å deep: 538.40", "F bonded to 2 Hf, 0.9 Å deep: 692.22", "F bonded to 3 Hf, 1.4 Å deep: 693.89", "Hf bonded to 5 F and 4 O, 2.1 Å deep: 25.17", "Hf bonded to 3 O and 4 F, 2.2 Å deep: 24.73", "Hf bonded to 3 F and 4 O, 2.7 Å deep: 24.60"], "structure": {"about": "In Å, with z along the outward normal. The atoms with lines are numbered, and the rest of the species and the slab's nearest atoms follow.", "cell_ang": [[11.87, 0.0, 0.0], [-4.945, 11.033, 0.0], [0.0, 0.0, 25.0]], "atoms": ["O1 0.00 0.00 0.00", "F2 -0.39 0.40 3.29", "C3 -0.42 -0.41 1.07", "O4 -0.47 -1.63 1.49", "C5 -0.99 0.59 2.11", "Hf6 0.64 -0.30 -2.12", "F7 -4.16 3.21 -0.50", "Hf8 -1.85 2.00 -2.23", "F -2.29 0.39 2.24", "F -0.76 1.84 1.71", "H -0.05 -2.29 0.86", "F 0.61 -3.39 0.00", "F -2.29 1.09 -0.63", "Hf -5.09 3.39 -2.16", "O 0.19 1.60 -2.08", "F 2.18 -0.82 -0.86", "O 0.56 -0.75 -4.13", "F -0.56 -1.90 -1.58", "F -1.08 3.41 -0.92", "F 2.55 0.18 -2.91", "O -1.49 0.01 -2.92", "F -3.05 3.79 -2.66", "F -4.00 1.42 -2.41", "O -2.22 2.00 -4.46", "F 1.69 -2.41 -2.51", "O -0.60 3.83 -3.23", "F -6.30 1.89 -1.45", "O -5.50 5.29 -1.87", "F -1.86 -3.83 -0.93", "F -4.92 0.24 0.03", "F 2.08 -5.04 -1.14", "Hf 0.32 -3.96 -1.85", "Hf 0.99 3.43 -1.79", "F 2.70 2.18 -1.16", "Hf 3.73 -1.68 -2.11"]}, "run_times": ["the ground state of a slab in VASP, in PBEsol and then r²SCAN and then HSE06, with its answer to a field (140 atoms): 4,769 s on 16 vCPUs (Intel Xeon).", "a core hole of a slab in VASP, in PBEsol and then r²SCAN and then HSE06, 8 runs (140 atoms): 2,564 to 4,613 s each on 16 vCPUs (AMD EPYC, Intel Xeon)."]}